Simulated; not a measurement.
{"formula": "ZnSb2F12", "space_group": "P-1", "property": "Mössbauer parameters", "of": {"nucleus": "121Sb"}, "method": {"name": "r²SCAN+rVV10", "program": "dft", "known_error": "In our tests its isomer shifts missed 16 measured ones by 0.5 mm/s on average, and its quadrupole couplings missed 83 measured ones of various elements, three of them Sb's, by 10% in the median."}, "notes": ["The parameters are for atoms at rest. Velocities are for the γ ray of 37.13 keV. The coupling is eQVzz, for the ground level's tabulated quadrupole moment Q of −543 mb (Stone, IAEA, INDC(NDS)-0833, 2021).", "The isomer shift is against InSb, from the density at the nucleus by a straight line that is fitted to the measured shifts of 16 sites. In our tests that line put InSb itself at +0.47 mm/s, and not at zero. How well it ranks similar crystals hasn't been tested.", "Spin–orbit coupling is left out, which can move the gradients at and beside Sb. In our tests it moved some heavy elements' by next to nothing, and Bi's in Bi₂Se₃ by over half.", "The remaining notes are on the crystal's structure and ground state.", "The gap of a halide in r²SCAN+rVV10 is typically 25 to 35% too narrow, by our tests."], "structure": {"cell": {"a": 4.925, "b": 5.368, "c": 8.499, "alpha": 74.48, "beta": 89.79, "gamma": 62.98}, "sites": [["Zn", "1a", 0, 0, 0], ["Sb", "2i", 0.2621, 0.5117, 0.7331], ["F", "2i", -0.0002, 0.7324, 0.8714], ["F", "2i", 0.036, 0.2588, 0.4489], ["F", "2i", 0.068, 0.2632, 0.8011], ["F", "2i", 0.4539, 0.7454, 0.7134], ["F", "2i", 0.4595, 0.7435, 0.061], ["F", "2i", 0.4606, 0.7447, 0.3698]], "relaxed_in": "r²SCAN+rVV10", "starting_structure": "a guess, made by putting other elements into another crystal's structure, and relaxing or resizing it with learned potentials"}, "values": {"sites": {"Sb": {"isomer_shift_mm_per_s": 9.77, "quadrupole_coupling_mm_per_s": -2.29, "Vzz_1e21_V_per_m2": 5.23, "asymmetry": 0.21, "Vzz_axis": "at 60° to its shortest bond (to F)"}}}, "ground_state": {"method": "r²SCAN+rVV10", "program": "dft", "energy_above_hull_meV_per_atom": 0, "magnetic_order": "none"}, "notes_on_the_results": {"notes": ["By Löwdin's projections, Sb's valence shell holds 0.88 s and 1.45 p electrons, of which the p orbital along the axis of Vzz holds 0.48 electrons, and the two across it 0.49 each on average. These counts move charge from anions to cations, so they compare only between sites with like neighbours, and to about 0.03 electron. In our tests an imbalance of under 0.2 electron followed the gradient poorly. In a few test crystals an s electron was worth about −19 mm/s of shift, and a p electron +1."]}, "run_times": {"this_property": ["r²SCAN+rVV10 single point with electric field gradients (15 atoms, 224 k-points): 11 s on 16 vCPUs (AMD EPYC).", "r²SCAN+rVV10 single point (15 atoms, 224 k-points): 15 s on 16 vCPUs (AMD EPYC).", "Together these used 6.9 vCPU-minutes."]}}